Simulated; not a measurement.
{"formula": "AgInSe2", "space_group": "I-42d", "property": "point defect", "of": {"defect": "interstitial Ag"}, "method": {"name": "HSE06 supercell at one k-point, with the atoms held where r²SCAN+rVV10 left them after a search in PBEsol, and corrected for its size", "program": "VASP 6.6.1, with our DFT code for the band gap and the permittivities, and pydefect 0.10.1 for the correction", "known_error": "This sort of defect wasn't checked systematically, but donors' levels deeper than 0.1 eV were 0.3 eV from measured ones on average, and anion vacancies' 0.5 eV."}, "notes": ["Charges from +3 to −1 were calculated, in a supercell of 48 atoms whose images lie 11.3 Å apart. There, at one mean-value k-point, away from Γ, VASP relaxed eight defect structures with PBEsol, and then, with r²SCAN+rVV10, the best at each charge that the defect held. A relaxation stops, often at its first step in the second functional, once it is predicted to gain under 4 meV more in the first or 8 meV in the second, and that gain is counted. One that runs out of steps may have up to 50 meV left. The size correction (after Kumagai and Oba) uses a static permittivity of 10.5 to 11.1 by axis, from our DFT code's perturbation theory with r²SCAN. That functional gives this crystal a direct gap of only 0.41 eV, so the permittivity is a rough one, from a coarse k-mesh that avoids the points of high symmetry.", "Where Ag has a partly filled d or f shell, its levels are less sure, since its structures and spins are r²SCAN's, and a hybrid too can misplace such a shell.", "Only its likeliest places were calculated, so a lower one may have been missed. Only the nearest neighbours are listed, so longer bonds may be left out.", "A shallow level's depth isn't the hybrid's own, since the model takes its mass and permittivity from the study in r²SCAN.", "The remaining notes are on the crystal's structure and ground state.", "r²SCAN+rVV10 puts Cu's and Ag's filled d levels too high, so such a compound's gap is typically 0.6 to 1.1 eV too narrow, and can close."], "caution": "Some of these results are doubtful; see the notes after them.", "structure": {"cell": {"a": 6.117, "c": 11.803}, "sites": [["Ag", "4a", 0, 0, 0], ["In", "4b", 0, 0, 0.5], ["Se", "8d", 0.2555, 0.25, 0.125]], "relaxed_in": "r²SCAN+rVV10", "starting_structure": "a measured one from the Crystallography Open Database"}, "values": {"host_band_gap_eV": 0.93, "stable_charges": [1, 0], "transition_levels": [{"charges": "+1/0", "above_valence_band_eV": 0.92, "below_conduction_band_eV": 0.01, "kind": "shallow donor"}]}, "ground_state": {"method": "r²SCAN+rVV10", "program": "our DFT code", "energy_above_hull_meV_per_atom": 0, "magnetic_order": "none"}, "notes_on_the_results": {"notes": ["VASP then ran HSE06 on two of the defect's structures and on the perfect cell, with the atoms held. Those are the states that were stable in r²SCAN or might become so, and the hybrid hasn't tested any other charge. The valence-band top is the perfect cell's highest level, moved by r²SCAN's step from its k-point to the true top, and the gap of 0.9 eV is HSE06's by our DFT code.", "As the Fermi level rises through the gap, the defect's charge goes from +1 to 0. (+1/0) is shallow: no deeper state of its electron was found, and a hydrogen-like model with a calculated band mass of 0.09 free-electron masses binds it by roughly 0.011 eV. No negative state was found to be stable in the gap.", "Counting from the valence-band top, the study from r²SCAN+rVV10's energies, in the same gap, has (+1/0) shallow, about 0.011 eV from the conduction-band bottom by a hydrogen-like model.", "At a charge of +1, it has 4 Se at 2.72 to 2.76 Å, 3 Ag at 2.90 Å and 3 In at 3.11 to 3.24 Å.", "In HSE06 some of the charge is in a band at a charge of 0, so that state is left out.", "These further numbers aren't settled. A state at a charge of 0 isn't counted, since some of the charge is in a band. If it is counted, then by HSE06's own states, at +1 and 0, (+1/0) lies 0.73 eV inside the conduction band. The energy of so spread an electron depends on the cell. At its one k-point, the perfect crystal's lowest empty level lies 1.06 eV above the conduction-band bottom, and the electron gains up to 0.10 eV by exchange with itself."]}, "run_times": {"this_property": ["Our DFT code, r²SCAN single point, 2 runs (8 atoms): 8 s (75 k-points) and 14 s (200 k-points) on 4 vCPUs.", "Our DFT code, r²SCAN single point with band energies, 3 runs (8 atoms, 5×5×5 k-mesh): from 10 s (bands at 3 k-points) to 20 s (bands at 70 k-points) on 4 vCPUs (AMD EPYC), summing to 40 s.", "Our DFT code, HSE06 single point, 2 runs (8 atoms, 75 k-points): 35 to 37 s each on 16 vCPUs (AMD EPYC).", "Our DFT code, r²SCAN DFPT permittivity and Born charges with their ground state (8 atoms, 75 k-points): 2.3 min on 16 vCPUs (AMD EPYC).", "Our DFT code, r²SCAN DFPT Γ-point phonons with their ground state (8 atoms, 75 k-points): 11 min on 16 vCPUs (AMD EPYC).", "pydefect, finite-size charge corrections, 9 runs: 2 to 3 s each on 4 vCPUs, summing to 21 s.", "Its runs, timed or not, include those on the perfect crystal, and the semilocal search for the defect's structures."]}}